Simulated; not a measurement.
{"formula": "Ca2La3Bi3", "space_group": "P6_3/mcm", "property": "orbital make-up of the electronic states", "method": {"name": "r²SCAN+rVV10, with Löwdin's projections of the states", "program": "our DFT code", "known_error": "In our tests on 61 crystals, our DFT code and VASP agreed within 0.05 eV on a centre and 1 point on a share nine times in ten, but another choice of orbitals often changes a share by 10 to 60% of itself, and typically moves a centre by 0.1 eV, or by 0.3 for an early metal's d and 0.7 for a metal's p."}, "notes": ["Our DFT code projects the states on free atoms' orbitals, made orthogonal by Löwdin's method, and our own script averages over energy, so counts and shares are approximate.", "A shell's centre is the mean energy of the middle 80% of its filled states, over all its element's atoms, and its marks are the means around their 10% and 90% points. Its count includes its share of the bonds, so a formally empty shell has one too.", "Energies are from the Fermi level, and states are counted down to −12 eV, or −17 for La 5d, Bi 6s and Bi 6p. A shell may have gaps between its marks, so its centre is a mean and needn't be a level. Weight in a distant band can pull a mark far out, and the centre too.", "Densities of states are of both spins, and are converged to about 5%, except beside narrow peaks and in dips. Those at the Fermi level are averaged over about 0.1 eV, so beside a steep edge they take in its tail.", "The rest of the states lies in shells that aren't named, such as most elements' outer s, or in no orbital, as between the atoms. Most metals' empty p shells aren't projected on, so their neighbours' counts and shares take in part of that weight.", "The empty d shell of Ca is projected on for the shares, and not for the counts.", "The d shells of Ca and La are wide enough to take in part of the neighbours' states, so their weight in the filled states and at the Fermi level can be too high.", "The f shell of La is empty in the free atom, so its count is mixed in from other states, and its weight in the filled states and at the Fermi level depends much on the projection.", "These states are calculated without spin–orbit coupling, which would split Bi 6p.", "The remaining notes are on the crystal's structure and ground state.", "r²SCAN+rVV10 can give a metal moments that are too large, or that the real one lacks, and can choose the wrong order."], "values": {"filled_shells": {"La 5d": {"electrons_per_atom": 2.2, "centre_eV": -1.81, "lower_mark_eV": null, "upper_mark_eV": -0.3}, "La 4f": {"electrons_per_atom": 0.1, "centre_eV": -1.76, "lower_mark_eV": -4.1, "upper_mark_eV": -0.3}, "Bi 6s": {"electrons_per_atom": 1.7, "centre_eV": -11.19, "lower_mark_eV": -11.5, "upper_mark_eV": -10.5}, "Bi 6p": {"electrons_per_atom": 4.0, "centre_eV": -2.77, "lower_mark_eV": -3.9, "upper_mark_eV": -1.7}}, "states_at_the_fermi_level_per_eV_per_atom": 0.36, "mean_states_per_eV_per_atom_in_ranges_from_the_fermi_level": {"−1.5 to 0 eV": 0.37, "−0.3 to 0 eV": 0.36, "0 to 0.3 eV": 0.74, "0 to 1.5 eV": 1.75}, "shares_at_the_fermi_level_percent": {"La 5d": 62, "Ca 3d": 18, "La 4f": 6, "Bi 6p": 5, "Bi 6s": 1, "the rest": 9}, "states_at_the_fermi_level_per_eV_per_atom_of_its_element": {"Ca 3d": 0.26, "La 5d": 0.6, "La 4f": 0.055, "Bi 6s": 0.007, "Bi 6p": 0.05}}, "structure": {"cell": {"a": 9.479, "c": 6.794}, "sites": [["Ca", "4d", "1/3", "2/3", 0], ["La", "6g", 0.2467, 0, 0.25], ["Bi", "6g", 0.6067, 0, 0.25]], "relaxed_in": "r²SCAN+rVV10", "starting_structure": "a calculated one from the Alexandria database"}, "ground_state": {"method": "r²SCAN+rVV10", "program": "our DFT code", "energy_above_hull_meV_per_atom": 56, "magnetic_order": "ferromagnetic"}, "notes_on_the_results": {"notes": ["Part of La 5d lies far down, among the s bands, which pull its lower mark down to −5.8 eV, so that isn't given as a value.", "Within 1.5 eV of the Fermi level the density of states, per eV and atom and averaged over about 0.1 eV, is highest (6.39) at the upper end of that range. Within 1.5 eV of the Fermi level it is lowest (0.049) at −1.15 eV."]}, "run_times": {"this_property": ["Our DFT code, r²SCAN+rVV10 single point with density of states, 2 runs (16 atoms, 150 k-points, 640-point k-mesh for the density of states, spin-polarised): 86 to 95 s each on 16 vCPUs (AMD EPYC).", "Of these, the runs added for the analysis of the shells (methods run: r²SCAN+rVV10) used 25 vCPU-minutes.", "Of these, the runs added for the analysis of the Fermi level (methods run: r²SCAN+rVV10) used 23 vCPU-minutes.", "A calculation may also rest on runs that weren't added for it."]}}